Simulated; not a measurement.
{"formula": "Sn2TeS3", "space_group": "C2/m", "property": "self-trapping of a carrier as a small polaron", "of": {"carrier": "hole"}, "method": {"name": "r²SCAN+rVV10 supercell at one k-point, searched from several distortions in PBEsol, with the carrier's self-interaction avoided by taking its energy from an orbital of the distorted, neutral cell and its forces from a run with a twentieth of it, and corrected for the cell's size", "program": "VASP 6.6.1, with our DFT code for the permittivities, and pydefect 0.10.1 for the correction", "known_error": "In 34 cases in oxides and halides, of which only three were free holes, it agreed with measurement on whether a carrier traps itself."}, "notes": ["The values leave out spin–orbit coupling.", "The remaining notes are on the crystal's structure and ground state.", "Without spin–orbit coupling, a narrow gap in r²SCAN+rVV10 of a compound of Sb, Te, Hg or Tl can be too wide as well as too narrow."], "caution": "Some of these results are doubtful; see the notes after them.", "values": {"trapping_energy_eV": null}, "structure": {"cell": {"a": 12.514, "b": 7.539, "c": 9.026, "beta": 133.59}, "sites": [["Sn", "4g", 0, 0.2456, 0], ["Sn", "4i", 0.2509, 0, 0.4963], ["Te", "4i", 0.4339, 0, 0.1658], ["S", "4i", 0.0287, 0, 0.8306], ["S", "8j", 0.2196, 0.2469, 0.6673]], "relaxed_in": "r²SCAN+rVV10", "starting_structure": "a calculated one from the Open Quantum Materials Database"}, "ground_state": {"method": "r²SCAN+rVV10", "program": "our DFT code", "energy_above_hull_meV_per_atom": 40, "magnetic_order": "none"}, "notes_on_the_results": {"notes": ["The supercell has 48 atoms, and its images lie 11.8 Å apart. In that cell, at one mean-value k-point, away from Γ, VASP relaxed seven starting distortions with PBEsol. In r²SCAN+rVV10, at that k-point, the undistorted cell's highest filled orbital is 51% on Te, 38% on S and 10% on Sn, counting only what lies within spheres about the atoms. The hole's level is the energy of the highest filled orbital of the distorted, neutral cell.", "Self-trapping energy: not settled, since from one starting structure its level reached the other band edge, which a semilocal gap puts too near, and the method can't follow it there.", "No starting structure that finished left the hole localised.", "The remaining notes are on the crystal's structure and ground state.", "The crystal's relaxation moved far from the starting structure.", "The crystal's relaxation began in space group P-1 with 12 atoms in the primitive cell, and ended within 0.03 Å of the higher symmetry of space group C2/m."]}, "run_times": {"this_property": ["Our DFT code, r²SCAN single point (12 atoms, 36 k-points): 10 s on 4 vCPUs (AMD EPYC).", "Our DFT code, r²SCAN single point (12 atoms, 5×5×5 k-mesh): 8 s on 16 vCPUs (AMD EPYC).", "Our DFT code, r²SCAN single point with band energies, 2 runs (12 atoms, 80 k-points): 12 s (bands at 53 k-points) and 18 s (bands at 247 k-points) on 16 vCPUs (AMD EPYC).", "Our DFT code, r²SCAN DFPT Γ-point phonons, permittivity and Born charges with their ground state (12 atoms, 80 k-points, further k-points of its own for the field's response): 73 s on 16 vCPUs (AMD EPYC).", "pydefect, finite-size charge corrections: 3 s on 4 vCPUs (Intel Xeon)."]}}